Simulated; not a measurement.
{"formula": "CrSi", "space_group": "P2_13", "property": "optical response and colour of a metal", "method": {"name": "r²SCAN", "program": "dft", "known_error": "In our tests on 21 metals, its reflectance near 633 nm missed the measured one by 4 percentage points in the median, but by 19 to 28 in copper, TiN and AuAl₂, and in an earlier test by 38 in VN."}, "notes": ["The spectrum is that of independent particles, without local fields or spin–orbit coupling. The free electrons' damping isn't calculated, but taken as 0.1 eV. The transitions between bands are smeared by 0.1 eV, and their lifetimes, which would smooth peaks and dips, are left out.", "A reflectance is a flat surface's at normal incidence, and the colour is that of its mirror reflection in daylight. They and ε are means over polarisations. The film is free-standing and has that mean ε, and the sunlight is AM1.5G. The sphere is far smaller than the wavelength, and a value for a range is a mean over photon energy.", "These are the figures of the magnetic order that is given, and can change much with that order. The plasma energy and colour can be far off if the moments are false. Its magnetic order, with its orbitals, has less symmetry than the structure, and so adds to any difference between polarisations. Domains, or warmth, would average that part out.", "The lowest plasmon is taken as the first energy at which ε₁ rises through zero with an ε₂ under 2, or under 5 if that zero is sharp. The strongest peak of energy loss can lie far higher. Over 8 eV ε₁ often grazes zero, so the plasmon can be many eV wide, and another zero could have counted. Its energy hasn't been tested against measurement.", "The remaining notes are on the crystal's structure and ground state.", "r²SCAN puts the magnetic metals Cr, Fe and Co too low in energy beside many of their compounds, so one that has been made can seem unstable, most of all where that element is among its competing phases.", "r²SCAN can give a metal moments that are too large, or that the real one lacks, and can choose the wrong order."], "caution": "The crystal's structure or ground state is in some doubt; see the notes after the results.", "structure": {"cell": {"a": 4.621}, "sites": [["Cr", "4a", 0.1114, 0.1114, 0.1114], ["Si", "4a", 0.4039, 0.4039, 0.4039]], "relaxed_in": "r²SCAN", "starting_structure": "a measured one from the Crystallography Open Database"}, "values": {"unscreened_plasma_energy_of_free_electrons_eV": 2.03, "lowest_plasmon_eV": 21.47, "interband_onset_eV": null, "reflectance_percent": {"450 nm": 48, "550 nm": 48, "633 nm": 48, "650 nm": 48}, "permittivity_at_633_nm": {"ε1": 9.1, "ε2": 19}, "interband_ε2": {"0.5 eV": 46, "0.75 eV": 34, "1 eV": 28, "1.25 eV": 23, "1.5 eV": 22, "2 eV": 19, "3 eV": 16, "5 eV": 12}, "colour_CIELAB": {"L*": 75, "a*": 0, "b*": 0, "C*": 0}, "sunlight_absorbed_by_an_opaque_piece_percent": 49, "daylight_through_a_10_nm_film_percent": 23, "width_of_hyperbolic_range_eV": null, "absorption_of_a_small_sphere_in_water_um2_per_um3": {"400 to 700 nm": 11, "700 to 1350 nm": 4.4}, "mean_interband_ε2_from_800_to_2500_nm": 29}, "ground_state": {"method": "r²SCAN", "program": "dft", "energy_above_hull_meV_per_atom": 70, "magnetic_order": "ferrimagnetic", "kind_of_order_is_decided_in_this_method": false}, "notes_on_the_results": {"notes": ["The mean ε₁ first rises through zero at 0.21 eV, but with an ε₂ of 92 that is too damped to count as a plasmon. The lowest zero that is sharp, or has little loss, is the plasmon at 21.47 eV.", "Up to 8 eV, the mean ε₂ of the transitions between bands has a local peak of 15 at 6.9 eV. It is already over 1 at 0.3 eV, the lowest energy that is looked at, so no onset is given. A clear window, in which it stays under 1 just above the plasmon, is looked for only where the plasmon lies under 5 eV.", "At 633 nm, depending on the polarisation, the reflectance runs from 46 to 49%, a contrast of 3 points.", "The absorption of a small sphere of it in water has no strong, clear peak between 0.5 and 5 eV, but rises to 30 μm² per μm³ by 5 eV. The sphere's plasmon needs ε₁ near −3.5 and a small ε₂.", "From 6.72 eV to 6.87 eV, ε₁ is negative for one polarisation and positive for another, and that is the widest of several such stretches. But to count as hyperbolic it has to be larger in size than ε₂ in both, and no such range is 0.05 eV wide. Within that stretch it comes nearest at 6.78 eV, where ε is −0.33 + 14i at 45° from c and 0.27 + 13i at 55° from a.", "The order of its spins splits polarisations that the structure makes alike, so its contrast between polarisations and any hyperbolic range may owe something to that order, and aren't given as values.", "The remaining notes are on the crystal's structure and ground state.", "The magnetic order is undecided, since the lowest states are too close to rank with confidence.", "In its magnetic order, a distortion strains the crystal by up to 0.7% and shifts atoms by up to 0.05 Å, which is averaged out in the structure that is given."]}, "run_times": {"this_property": ["r²SCAN single point with independent-particle optics (8 atoms, 1,024 k-points, 53 empty bands, spin-polarised): 13 min on 16 vCPUs (AMD EPYC)."]}}